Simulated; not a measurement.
{"formula": "NiS", "space_group": "P1", "property": "relaxed structure and ground state", "method": {"name": "PBE+U (U = 6.2 eV on Ni)", "program": "dft", "in_general": "The crystal is relaxed with density functional theory in a plane-wave PAW code, using PBE+U, with spin. That is PBE, a GGA functional, with Dudarev's U of 2.4 eV on V, 2.8 eV on Cr, 3.9 eV on Mn, 3.5 eV on Fe, 3.32 eV on Co, 6.2 eV on Ni, 4.38 eV on Mo and 6.2 eV on W. DFT starts from a learned potential's guess (PET-MAD or PET-OMat) where that lies near the starting structure, and from the starting structure too where the guess goes far. A few collinear magnetic orders are tried wherever a moment survives, and the relaxation keeps the starting symmetry unless such an order, or an order of the orbitals, lowers it. All this is at 0 K, for perfectly ordered crystals, without zero-point energy, spin–orbit coupling or long-range dispersion forces. Each U acts on the metal's d orbitals, made orthogonal to its neighbours' orbitals. The values are those that Wang et al. use (2021, Sci. Rep. 11, 15496), but we refitted V's, Cr's and Fe's to measured enthalpies, since theirs act on other orbitals and are too strong on these. With a U the d electrons can settle in several states. So where a magnetic ion's electrons have a choice of orbitals, or a magnet has little or no gap, the DFT code searches for the lowest state within the cell. Where its orbitals have less symmetry than the crystal, the atoms are free to follow.", "caveats": ["The U was chosen for oxides and halides, and favours moments. In our tests of r²SCAN+U the alloy FeAl, which has no magnetic order, got 2.7 μB on Fe."]}, "notes": ["The U was chosen for oxides and halides, and favours moments. In our tests of r²SCAN+U the alloy FeAl, which has no magnetic order, got 2.7 μB on Fe."], "caution": "Some of these results are doubtful; see the notes after them.", "structure": {"cell": {"a": 3.51, "b": 5.82, "c": 5.824, "alpha": 115.43, "beta": 92.23, "gamma": 92.33}, "sites": [["Ni", "1a", 0, 0, 0], ["Ni", "1a", 0.0016, 0.2659, 0.7394], ["Ni", "1a", 0.4322, 0.5788, 0.3194], ["S", "1a", 0.4699, 0.9699, 0.7066], ["S", "1a", 0.9225, 0.657, 0.0845], ["S", "1a", 0.9248, 0.3406, 0.3886]], "relaxed_in": "PBE+U (U = 6.2 eV on Ni)", "starting_structure": "a measured one from the Crystallography Open Database", "before_relaxation": {"space_group": "R3m", "cell": {"a": 9.607, "c": 3.143}, "sites": [["Ni", "9b", 0.0877, 0.9123, 0], ["S", "9b", 0.2211, 0.7789, 0.1421]]}}, "values": {"volume_Å3_per_atom": 17.86, "density_g_per_cm3": 4.22, "band_gap_eV": 0.0, "magnetic_order": "ferrimagnetic", "net_spin_moment_μB_per_formula_unit": 0.54, "largest_atomic_spin_moment_μB": 1.47}, "measured": ["The calculation began from the structure of COD 9004078 (Grice and Ferguson, The Canadian Mineralogist 12, 248, 1974)."], "notes_on_the_results": {"notes": ["Relaxed NiS: space group P1, which is within 0.1 Å of space group Cm, 6 atoms in the primitive cell, 17.86 Å³ per atom, 4.22 g/cm³", "The crystal began in space group R3m with 6 atoms in the primitive cell, and lost some of that symmetry.", "Neighbours: Ni1 has 4 S at 2.26 to 2.43 Å and 1 Ni at 2.59 Å [NiS₄, with angles of 94 to 127°]. Ni2 has 4 S at 2.27 to 2.43 Å and 1 Ni at 2.59 Å [NiS₄, with angles of 94 to 128°]. Ni3 has 5 S (1 at 2.36, 3 at 2.39 and 1 at 2.41 Å) [NiS₅ square pyramid]. S1 has 5 Ni (2 at 2.38, 1 at 2.41 and 2 at 2.43 Å). S2 has 4 Ni (1 at 2.26, 1 at 2.34 and 2 at 2.39 Å). S3 has 4 Ni at 2.27 to 2.39 Å.", "DFT ends in this structure from a learned potential's guess, which lay near the starting structure.", "Formation energy: not given, since in PBE+U it is measured from an energy of Ni fitted to oxides and halides, which may not hold here. In our tests in r²SCAN+U such fitted energies put FeS₂, MoS₂, VN, WC and NiAl 0.3 to 0.6 eV per atom above their measured enthalpies.", "Energy above competing phases: not given, for the same reason.", "Magnetism: ferrimagnetic, with a net moment of 0.54 μB per formula unit (μ₀M = 0.177 T). Spins are opposed in all of the Ni1–Ni2 pairs at 2.59 Å and in all of the Ni1–Ni3 pairs at 3.33 Å. The moments within atomic spheres, whose radii are about 0.4 of each atom's shortest bond and so grow with it, are Ni2 1.32, Ni1 −1.35, Ni3 1.47, S3 0.06 μB.", "This is the lowest state found from 11 collinear starts. On the structure relaxed from parallel spins, rougher runs with fewer k-points give the states these energies in meV per Ni, by the share of Ni–Ni pairs that are opposed: none at 2.47 Å, all at 3.33 Å, all at 3.51 Å, all at 3.91 Å and none at 3.93 Å, −21; none at 2.47 Å, all at 3.33 Å, all at 3.51 Å, none at 3.91 Å and all at 3.93 Å, −21; none at 2.47 Å, none at 3.33 Å, all at 3.51 Å, none at 3.91 Å and none at 3.93 Å, −19.1; this order (all at 2.47 Å, half at 3.33 Å, none at 3.51 Å, all at 3.91 Å and half at 3.93 Å), −16.8; parallel, 0. With each relaxed and with the full k-points, this state lies 27 meV per Ni below parallel spins. The order that is lowest in the list ends 4.7 meV per Ni above this one. The list leaves out further states, from −14.8 up.", "Occupations of the d shells' natural orbitals, out of 1 for each spin, with U = 6.2 eV on Ni: Ni2, majority 0.99 × 4, 0.97 and minority 0.99 × 2, 0.98, 0.54, 0.10; Ni1, majority 0.99 × 4, 0.97 and minority 0.99 × 3, 0.47, 0.13; Ni3, majority 1.00, 0.99 × 3, 0.97 and minority 0.99 × 3, 0.39, 0.12.", "These electrons may settle in several states, and this is the lowest that a search found in this cell. Their orbitals have less symmetry than the starting structure, and the atoms were free to follow.", "Band gap (PBE+U): none, so it is a metal. Its electrons could fill whole bands, but these overlap the next by at least 1.01 eV. The density of states at the Fermi level, averaged over about 0.1 eV, is 0.18 per eV per atom. Its spin polarisation is 21%, in favour of the minority spin."], "on_the_method": {"caveats": ["Formation energy: not given, since in PBE+U it is measured from an energy of Ni fitted to oxides and halides, which may not hold here. In our tests in r²SCAN+U such fitted energies put FeS₂, MoS₂, VN, WC and NiAl 0.3 to 0.6 eV per atom above their measured enthalpies.", "Its ground state is ferrimagnetic by opposed spins, unequal in size or number, on sites that are all alike in the starting structure."]}}, "run_times": {"this_calculation": ["PBE+U single point, 31 runs: from 4 s (6 atoms, 432 k-points, light settings) to 58 s (6 atoms, 1,024 k-points, spin-polarised) on 4 vCPUs (AMD EPYC), summing to 12 min.", "PBE+U single point, 7 runs (spin-polarised): from 28 s (6 atoms, 896 k-points) to 66 s (12 atoms, 8×8×8 k-mesh) on 16 vCPUs, summing to 4.8 min.", "PBE+U search for the lowest filling of the orbitals, 3 runs (6 atoms, spin-polarised, light settings): from 6 s (36 k-points) to 27 s (24 k-points) on 4 vCPUs (AMD EPYC), summing to 43 s.", "PBE+U relaxation, 2 runs (6 atoms, spin-polarised): 25 s (432 k-points, 4 steps) and 27 s (540 k-points, 7 steps) on 4 vCPUs (AMD EPYC).", "PBE+U relaxation, 9 runs (spin-polarised): from 15 s (12 atoms, 6×6×6 k-mesh, 6 steps) to 1.9 min (6 atoms, 352 k-points, 14 steps) on 16 vCPUs, summing to 6.9 min.", "PBE+U single point with band energies (6 atoms, 1,024 k-points, bands at 1,094 k-points, spin-polarised): 46 s on 16 vCPUs (AMD EPYC).", "Together these used 4.2 vCPU-hours."]}}